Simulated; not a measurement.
{"formula": "Ba2AlAsSe5", "space_group": "Pnma", "property": "relaxed structure and formation energy", "method": {"name": "r²SCAN+rVV10", "program": "dft"}, "notes": ["A learned potential took the relaxation's first steps, and DFT finished it. No distortion of lower symmetry was looked for, except any that an order of spins or orbitals brings, so the crystal may be unstable against one.", "The hull is built from a list of measured and predicted phases of these elements, in the same method. Most of those were relaxed by a learned potential and then loosely by DFT, which in a few left the potential's cell as it was.", "A label such as Se1 counts that element's sites, in the structure's order.", "The formation energy is relative to bcc Ba, fcc Al, grey As and trigonal Se.", "Our list of phases has no other structure of this formula, so none was compared.", "The gap in r²SCAN+rVV10 is typically 20 to 30% too narrow, by our tests."], "structure": {"cell": {"a": 12.698, "b": 8.993, "c": 9.229}, "sites": [["Ba", "8d", 0.174, 0.0064, 0.1322], ["Al", "4c", 0.4029, 0.25, 0.3334], ["As", "4c", 0.4614, 0.25, -0.0039], ["Se", "4c", 0.0097, 0.25, 0.9606], ["Se", "4c", 0.2237, 0.25, 0.3977], ["Se", "4c", 0.2871, 0.25, 0.8966], ["Se", "8d", 0.0578, 0.5458, 0.6731]], "relaxed_in": "r²SCAN+rVV10", "before_relaxation": {"source": "a guess, made by putting other elements into another crystal's structure, and relaxing or resizing it with learned potentials", "space_group": "Pnma", "cell": {"a": 12.849, "b": 9.084, "c": 9.361}, "sites": [["Ba", "8d", 0.1724, 0.006, 0.1337], ["Al", "4c", 0.4011, 0.25, 0.3331], ["As", "4c", 0.4593, 0.25, 0.0019], ["Se", "4c", 0.0088, 0.25, 0.9648], ["Se", "4c", 0.2242, 0.25, 0.3981], ["Se", "4c", 0.2885, 0.25, 0.8991], ["Se", "8d", 0.0605, 0.5468, 0.6752]]}}, "values": {"formation_energy_eV_per_atom": -1.48, "energy_above_hull_meV_per_atom": 0, "cohesive_energy_eV_per_atom": 4.23, "band_gap_eV": 2.38, "gap_is_direct": false, "least_direct_gap_eV": 2.44, "density_g_per_cm3": 4.86, "volume_Å3_per_atom": 29.27, "magnetic_order": "none", "dimensions_of_bonding": 3, "is_polar": false, "nearest_neighbours_Å": {"Al–Se": 2.34, "As–Se": 2.4, "Ba–Se": 3.35}, "neighbours": {"Ba": "8 Se at 3.35 to 3.47 Å", "Al": "4 Se (1 at 2.34, 1 at 2.35 and 2 at 2.41 Å) [AlSe₄ tetrahedron, angles 99 to 112°]", "As": "3 Se (1 at 2.40 and 2 at 2.47 Å) [AsSe₃ trigonal pyramid]", "Se1 and Se2": "1 Al at 2.34 to 2.35 Å and 4 Ba at 3.35 to 3.42 Å", "Se3": "1 As at 2.40 Å and 4 Ba (2 at 3.39 and 2 at 3.40 Å)", "Se4": "1 Al at 2.41 Å, 1 As at 2.47 Å (Al–Se–As 82°) and 2 Ba at 3.44 and 3.47 Å"}, "shortest_distances_of_other_pairs_Å": {"Ba–Al": 3.72}, "lowest_mixture_of_other_formulas": [{"formula": "Ba2As2Se5", "space_group": "P2_1", "share_of_atoms": 0.5, "formation_energy_eV_per_atom": -1.222, "structure_is_from": "the Materials Project"}, {"formula": "BaAl2Se4", "space_group": "Cccm", "share_of_atoms": 0.292, "formation_energy_eV_per_atom": -1.517, "structure_is_from": "the Materials Project"}, {"formula": "Ba5Al2Se8", "space_group": "Cmce", "share_of_atoms": 0.208, "formation_energy_eV_per_atom": -2.004, "structure_is_by_analogy": true}], "energy_above_that_mixture_meV_per_atom": -10}, "notes_on_the_results": {"notes": ["Through its 8 Se, Ba shares faces with 2 Ba, edges with 3 Ba, 3 Al and 1 As, and corners with 8 Ba and 2 As. Through its 4 Se, Al shares edges with 6 Ba and 1 As. Through its 3 Se, As shares edges with 2 Ba and 1 Al, and corners with 4 Ba.", "The relaxed crystal is itself among the listed phases, one built by analogy with a form of Ba₂GaAsSe₅.", "No moments survive from a start with parallel spins.", "The band gap is indirect, from the zone-boundary point k = (0, 0.5, 0.5) to a point near k = (0, 0, 0.22). The least direct gap lies at a point near k = (0, 0, 0.22). Here k is in the reciprocal axes of the conventional cell."], "on_the_method": {"known_error": "On compounds with a large volume per atom in our tests, it missed measured formation enthalpies by 0.06 eV per atom and volumes by 1.7% on average. Its competing phases and elements may have used any of our builds. Put on one zero, their energies agreed within 0.13 meV per atom in nine of ten, but about one magnetic run in fifty ended in another state."}}, "run_times": {"relaxation_and_ground_state": ["The learned potential PET-MAD, first guess at the structure, which DFT may not use (36 atoms): 14 s on 4 vCPUs (Intel Xeon).", "r²SCAN+rVV10 single point, 2 runs (36 atoms): 22 s (8 k-points, spin-polarised) and 39 s (36 k-points) on 16 vCPUs (Intel Xeon).", "r²SCAN+rVV10 relaxation (36 atoms, 8 k-points, 6 steps): 41 s on 16 vCPUs (Intel Xeon).", "r²SCAN+rVV10 single point with band energies, 2 runs (36 atoms, 8 k-points): 43 s (bands at 28 k-points) and 63 s (bands at 48 k-points) on 16 vCPUs (Intel Xeon).", "Together these used 56 vCPU-minutes."]}}